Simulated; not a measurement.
{"formula": "SrSnOTe", "space_group": "Pnma", "property": "Seebeck coefficient against doping and temperature", "of": {"carriers": "electrons"}, "method": {"name": "Boltzmann equation at a constant relaxation time, on HSE06's bands with spin–orbit coupling, as our own script fitted them to its levels and r²SCAN's", "program": "The DFT code and BoltzTraP2 26.3.1", "known_error": "In our only tests with gaps over 1 eV in r²SCAN, on three oxides and TiCoSb, whose gaps reach 2.2 eV, it fell short of all 14 measured coefficients, typically by a third. Our checks add no k-points between the lines that a note describes, so a value can occasionally be off by several times what they show, above all where many bands cross near an edge, as in a supercell."}, "notes": ["Each mass is that of one parabolic band with as many electrons and the same conductivity or Seebeck coefficient.", "While one sign of carrier conducts, the coefficient depends on how the relaxation time changes with energy, and not on its length. The second set of values has scattering in proportion to the density of states, which in doped crystals missed measurements by more, nearly always falling short, and sometimes had the wrong sign.", "The highest power factor is sought among the dopings of 10¹⁷ to 10²¹ per cm³ that give the coefficient the carriers' own sign, and leave the Fermi level within 0.5 eV of the gap.", "Doping only moves the Fermi level in the static crystal's bands, which is crude at 10²¹ per cm³. Phonon drag and polarons are left out, and whether the crystal can be so doped or so heated isn't calculated.", "The remaining notes are on the crystal's structure and ground state.", "The gap in r²SCAN+rVV10 is typically 20 to 30% too narrow, by our tests."], "caution": "Some of these results are doubtful; see the notes after them.", "values": {"net_doping_per_cm3": [1e+18, 1e+19, 1e+20, 1e+21], "seebeck_coefficient_microvolt_per_K": {"300 K": [-585, -388, -198, -61], "600 K": [-674, -476, -281, -111], "900 K": [-725, -527, -330, -147]}, "seebeck_coefficient_with_scattering_by_density_of_states_microvolt_per_K": {"300 K": [-550, -352, -162, -27], "600 K": [-624, -426, -230, -66], "900 K": [-669, -473, -277, -100]}, "seebeck_coefficient_by_axis_microvolt_per_K": {"a": {"300 K": [-582, -384, -193, -55], "600 K": [-667, -469, -274, -104], "900 K": [-718, -520, -324, -143]}, "b": {"300 K": [-588, -391, -201, -61], "600 K": [-676, -478, -283, -110], "900 K": [-725, -527, -330, -146]}, "c": {"300 K": [-606, -410, -243, -121], "600 K": [-771, -572, -377, -170], "900 K": [-800, -602, -403, -191]}}, "conductivity_over_relaxation_time_1e18_per_ohm_m_s": {"300 K": [0.039, 0.39, 3.9, 38], "600 K": [0.039, 0.39, 3.9, 36], "900 K": [0.036, 0.36, 3.6, 33]}, "conductivity_over_relaxation_time_by_axis_1e18_per_ohm_m_s": {"a": {"300 K": [0.061, 0.61, 6.0, 53], "600 K": [0.057, 0.57, 5.6, 49], "900 K": [0.052, 0.51, 5.1, 45]}, "b": {"300 K": [0.056, 0.56, 5.6, 56], "600 K": [0.056, 0.56, 5.6, 53], "900 K": [0.053, 0.53, 5.3, 49]}, "c": {"300 K": [0.0019, 0.019, 0.18, 5.0], "600 K": [0.0032, 0.032, 0.34, 5.7], "900 K": [0.0045, 0.045, 0.47, 6.0]}}, "undoped_seebeck_coefficient_microvolt_per_K": {"900 K": 64}, "undoped_seebeck_coefficient_with_scattering_by_density_of_states_microvolt_per_K": {"900 K": 607}, "undoped_seebeck_coefficient_by_axis_microvolt_per_K": {"a": {"900 K": -319}, "b": {"900 K": 230}, "c": {"900 K": 428}}, "undoped_conductivity_over_relaxation_time_1e18_per_ohm_m_s": {"900 K": 0.0012}, "undoped_conductivity_over_relaxation_time_by_axis_1e18_per_ohm_m_s": {"a": {"900 K": 0.0012}, "b": {"900 K": 0.0022}, "c": {"900 K": 0.00028}}, "undoped_carriers_of_each_sign_per_cm3": {"900 K": 1.5e+16}, "fermi_level_above_the_conduction_band_bottom_eV": {"300 K": [-0.11, -0.05, 0.02, 0.17], "600 K": [-0.28, -0.16, -0.03, 0.15], "900 K": [-0.47, -0.29, -0.11, 0.12]}, "conductivity_mass_in_electron_masses": {"300 K": [0.71, 0.72, 0.71, 0.74], "600 K": [0.73, 0.73, 0.73, 0.79], "900 K": [0.78, 0.78, 0.78, 0.84]}, "seebeck_mass_in_electron_masses": {"300 K": [2.0, 2.0, 2.0, 2.1], "600 K": [2.0, 2.0, 2.0, 2.0], "900 K": [2.0, 2.0, 2.0, 2.0]}, "highest_power_factor_over_relaxation_time_1e10_W_per_m_K2_s": {"300 K": 17, "600 K": 46, "900 K": 73}, "doping_at_that_power_factor_per_cm3": {"300 K": 3e+20, "600 K": 6e+20, "900 K": 9e+20}, "seebeck_coefficient_at_that_power_factor_microvolt_per_K": {"300 K": -129, "600 K": -143, "900 K": -158}, "gap_of_these_bands_eV": 1.48}, "structure": {"cell": {"a": 8.511, "b": 4.299, "c": 11.291}, "sites": [["Sr", "4c", 0.1631, 0.25, 0.0574], ["Sn", "4c", 0.0646, 0.25, 0.7301], ["O", "4c", 0.4727, 0.25, 0.6046], ["Te", "4c", 0.1603, 0.25, 0.3573]], "relaxed_in": "r²SCAN+rVV10", "starting_structure": "a calculated one from the Open Quantum Materials Database"}, "ground_state": {"method": "r²SCAN+rVV10", "program": "dft", "energy_above_hull_meV_per_atom": 57, "magnetic_order": "none"}, "notes_on_the_results": {"notes": ["The bands are r²SCAN's, corrected by a fit to HSE06's own levels at 36 k-points. Near the edges the fit misses a point that is left out of it by about 3 meV, on average.", "The bands have a gap of 1.48 eV, against a gap of 1.25 eV in r²SCAN with spin–orbit coupling.", "Within 0.3 eV of their bottom, the conduction bands have minima at a point near k = (0, 0.46, 0.14) (one valley), at Γ (one valley, 0.09 eV higher), at a point near k = (0, 0.48, 0.47) (one valley, 0.18 eV higher), at the zone-boundary point k = (0, 0.5, 0.5) (one valley, 0.19 eV higher) and further off at other points. Here k is in the reciprocal axes of the conventional cell. Valleys with a barrier of under 15 meV between them count as one. Where two bands cross, the interpolation can make the crossing look like a valley.", "The sums count the calculated bands' states within 1.2 eV of the band edges, with BoltzTraP2's limit on the Fermi function's argument (fd._FD_XMAX) set to 60. For the second set, our script finds the mean squared velocity at each energy in bins of 0.005 meV, on up to eight randomly shifted k-meshes.", "BoltzTraP2 interpolated the bands from 763 k-points that symmetry leaves distinct, and misses further points near the edges by about 1 meV. The crystal's lattice planes lie up to 11.3 Å apart, so each k-point near a band edge was put on a line of 12 across the zone, at right angles to those planes. As a check, the sums were repeated with lines of half as many, and with a Fourier series that is smoother from one line to the next, each time with other random shifts. That changes the given tables of Seebeck coefficients and conductivities by 3% or less, with a coefficient's size taken as at least 86 μV/K and at most 500.", "The undoped values hang on the gap, and the coefficient above all on the assumption that electrons and holes have the same relaxation time. At 900 K they hold only for a perfect crystal, since a real one's defects can outnumber so few carriers. At 300 and 600 K so few carriers cross the gap that they aren't given.", "The values without an axis are for grains of all orientations side by side. It can conduct under 5% as well along c as it does at best, so the coefficient there is of little use, and a few carriers of the other sign can set it.", "The remaining notes are on the crystal's structure and ground state.", "The crystal's relaxation moved far from the starting structure."]}, "run_times": {"this_property": ["r²SCAN single point, 2 runs (16 atoms): 15 s (30 k-points) and 27 s (108 k-points) on 4 vCPUs (AMD EPYC).", "r²SCAN single point with band energies (16 atoms, 30 k-points, bands at 54 k-points): 13 s on 16 vCPUs (AMD EPYC).", "r²SCAN single point with band energies, 2 runs (16 atoms, 30 k-points): 25 s (bands at 16 k-points) and 28 s (bands at 19 k-points) on 4 vCPUs (AMD EPYC).", "r²SCAN+SOC single point with band energies, 12 runs (16 atoms, 30 k-points): from 23 s (bands at 4 k-points) to 2.0 min (bands at 65 k-points) on 16 vCPUs (Intel Xeon), summing to 14 min.", "Gaussian-process model of a hybrid's correction to the bands, 3 runs: 2 to 3 s each on 4 vCPUs (AMD EPYC), summing to 7 s.", "HSE06+SOC single point with band energies, 3 runs (16 atoms, 8 k-points, light settings): from 2.2 min (bands at 12 k-points) to 3.8 min (bands at 9 k-points) on 32 vCPUs (Intel Xeon), summing to 9.0 min.", "r²SCAN+SOC single point with band energies, 5 runs (16 atoms, 30 k-points): from 59 s (bands at 69 k-points) to 2.7 min (bands at 70 k-points) on 16 vCPUs (Intel Xeon), summing to 8.2 min.", "BoltzTraP2, band interpolation and Boltzmann transport, 3 runs (16 atoms, 10 bands): from 18 s to 32 s (both of those: 763 irreducible k-points) on 4 vCPUs (AMD EPYC), summing to 76 s.", "BoltzTraP2, band interpolation and search for valleys (16 atoms, 10 bands, 423 irreducible k-points): 12 s on 4 vCPUs (AMD EPYC).", "Together these used 11 vCPU-hours."]}}